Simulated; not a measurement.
{"formula": "CsTi3Bi5", "space_group": "P6/mmm", "property": "the elastic constants, and the bulk, shear and Young's moduli", "method": {"name": "small strains, starting from the crystal as relaxed in optB88-vdW", "program": "VASP 6.6.1", "run_in": "optB88-vdW", "as_run": ["VASP strained the relaxed crystal, in optB88-vdW."], "by_quantity": ["bulk modulus: optB88-vdW, Hill's mean"], "in_general": "The cell is strained slightly along each independent direction, its atoms are relaxed, and the elastic constants are read from the stresses, in the ground state's own method and magnetic order. The moduli are Hill's means for a dense polycrystal at 0 K. They say how a perfect crystal gives at first, and nothing of when it yields or breaks. Our DFT code, VASP or ABINIT gives the forces and stresses, and our own scripts fit the constants to them. Outside our DFT code they also relax the atoms, and they correct VASP's stress for its cutoff."}, "notes": ["VASP strained the relaxed crystal, in optB88-vdW."], "caution": "Some of these results are doubtful; see the notes after them.", "structure": {"cell": {"a": 5.812, "c": 9.485}, "sites": [["Cs", "1a", 0, 0, 0], ["Ti", "3g", 0.5, 0, 0.5], ["Bi", "1b", 0, 0, 0.5], ["Bi", "4h", "1/3", "2/3", 0.2415]], "relaxed_in": "optB88-vdW", "starting_structure": "a calculated one from the Open Quantum Materials Database"}, "values": {"bulk_modulus_in_GPa": 29, "shear_modulus_in_GPa": 16, "Young's_modulus_in_GPa": 41}, "notes_on_the_results": {"notes": ["Elastic constants in GPa (atoms relaxed under strains of about 2%, x along a and y in the plane of a and b): C₁₁ = 81.8, C₁₂ = 36.0, C₁₃ = 14.6, C₃₃ = 24.6, C₄₄ = 11.8.", "A polycrystal, by Hill's mean: bulk modulus 29.0 GPa, shear modulus 16.1 GPa, Young's modulus 40.7 GPa, Poisson's ratio 0.27. The crystal is so anisotropic that the mean is only a rough guide, since Reuss's and Voigt's bounds put the bulk modulus between 22.7 and 35.4 GPa."]}, "run_times": {"this_calculation": ["The learned potential PET-OMat, finite-difference Hessian to precondition DFT's relaxation, 4 runs (9 atoms): 7 s each on 4 vCPUs (Intel Xeon), summing to 28 s.", "VASP, optB88-vdW relaxation in a fixed cell for the elastic constants, 4 runs (9 atoms, 600 k-points): from 11 min (3 steps) to 66 min (4 steps) on 16 vCPUs, summing to 2.1 h.", "Together these used 33 vCPU-hours."]}}